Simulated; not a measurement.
{"film": "amorphous TiO₂", "guest": "Cd", "charge": "+2", "method": "Plane-wave PAW DFT in our DFT code, at Γ, in fixed periodic cells with one added atom of the guest. Many starts were proposed by a learned potential, and r²SCAN found every structure here, with a cutoff of 330 eV, coarse grids and a held total spin. Energies are single points at those structures, with a free spin and the program's search for lower electronic states, in r²SCAN, r²SCAN+rVV10 and PBEsol at 570 eV, and in HSE06 and DD-PBE0 at 510 eV. (The cutoffs are smooth, and the program's warnings quote their upper ends, 10% higher.) Another method may prefer another site, spin or path than r²SCAN's. DD-PBE0 is PBE0 with 1/ε∞ of exact exchange, here 0.18. A full shell with a wide gap was tested for a magnetic state only in r²SCAN. There is no spin–orbit coupling, and no thermal or zero-point term. A cell's highest filled and lowest empty Kohn–Sham levels are given where they lie at the guest, shifted for its images, which can put them outside the gap.", "cells": "The film is modelled by 6 periodic cells, with no surface, which were chosen from 8 for a low energy and a wide gap. First the learned potential PET-MAD-S 1.6 quenched them from the melt at a median rate of about 50 K/ps, with springs to keep hot anions from pairing. r²SCAN, in an earlier build of our DFT code, then aged each by keeping whichever of over 100 local disturbances lowered it, and r²SCAN+rVV10 relaxed it to zero stress. This record uses 3 of them.", "check_against_measurements": "This film and charge haven't been checked. In the method's main check, which it missed, singly charged ions' barriers in SiO₂ and As₂Se₃ were about a quarter too low. Six looser comparisons were from 56% too low to 31% too high, and four disputed or doubtful measurements were missed by factors of 2 to 9.", "known_errors": "Cells' barriers scatter by a median 21% of their mean. A missed chain leaves a barrier too high, and a missed site too low. Searched twice as hard from another seed, 11 barriers under 2.8 eV moved by a mean of 7% (37% at worst). Higher ones are usually too high: 11 moved by a mean of 12% (39% at worst), mostly downwards. The RPA, at r²SCAN's structures, differed from 113 full shells' barriers by a mean of 4%, and VASP's r²SCAN from 14 barriers by 1%. In cells four times as large, 9 barriers at charge +1 moved by a mean of 1.4%, and 3 other saddles weren't found again. Real films have rarer and deeper traps, and other defects, than a few small cells do.", "film_alone": {"atoms_in_a_cell": {"O": 72, "Ti": 36}, "density_g_per_cm3": 3.83, "r²SCAN_permittivity_at_Γ_as_a_median_of_three_cells": {"static": 33.0, "optical": 5.44}, "gap_at_Γ_eV": {"r²SCAN": 3.01, "r²SCAN+rVV10": 3.01, "PBEsol": 2.63, "HSE06": 4.2, "DD-PBE0": 4.3}}, "definitions": "A cell's barrier is the highest top on the lowest chain of hops found that takes the guest from its lowest site to a site at least 10 Å away, and counts from the lowest site. The search, in r²SCAN, pulled the guest from the low sites in many directions, ran elastic bands between some of them, converged the saddles that mattered, and relaxed to both sides of each. The other methods were run only at the first site and r²SCAN's one or two highest tops, so they can miss their own highest. It's that atom's own barrier, with no field and no other defect. The charge is the whole cell's, and the barrier has no correction for its images. The film's strain energy is that of its atoms as they stand, with the guest taken away, over the untouched film. Its lasting change compares the last site with the first, each emptied and relaxed. Two of the film's atoms count as bonded up to 0.33 Å over their covalent radii's sum, unless both are Si, Ge, B or P and they share two or more N, O or C neighbours. A bond is listed as broken or made only if their distance also changes by over 0.5 Å, and a metal's contacts with metals, Si or Ge aren't listed.", "this_charge's_mean_energy_over_the_stablest_at_mid-gap_eV": {"r²SCAN": 0.0, "HSE06": 0.0}, "mean_barrier_eV": {"r²SCAN": 3.28, "r²SCAN+rVV10": 3.28, "PBEsol": 2.92, "HSE06": 3.27, "DD-PBE0": 3.24}, "methods_spread_percent_of_r²SCAN's": 11, "methods_agree_on_the_cells'_order": false, "rates": {"about": "log₁₀ of the rate a second of such a move, from each method's mean barrier, with an assumed prefactor of 10¹³ a second, no field, and the film and the charge unchanged. An error of 0.2 eV is 1.5 powers of ten at 400 °C.", "100 °C": {"r²SCAN": -31.3, "r²SCAN+rVV10": -31.3, "PBEsol": -26.4, "HSE06": -31.2, "DD-PBE0": -30.8, "r²SCAN's_slowest_and_fastest_cells": [-34.6, -25.6]}, "400 °C": {"r²SCAN": -11.6, "r²SCAN+rVV10": -11.6, "PBEsol": -8.9, "HSE06": -11.5, "DD-PBE0": -11.3, "r²SCAN's_slowest_and_fastest_cells": [-13.4, -8.4]}}, "by_cell": {"cell 1": {"search": "4 paths that a learned potential proposed, 240 pulls and 20 bands met 61 sites and 19 converged saddles, in 8,027 force calls, of which the last 4,689 gained little or nothing.", "barrier_eV": {"r²SCAN": 3.46, "r²SCAN+rVV10": 3.44, "PBEsol": 3.05, "HSE06": 3.57}, "r²SCAN": {"lowest_site": {"film's_bonds_changed": {"broken": {"Ti–O": 4}, "made": {"Ti–O": 3}}, "neighbours_Å": "O 2.15, O 2.19, O 2.23, O 2.27", "guest's_Bader_charge_e": 1.41, "cell's_moment_μB": 0, "film's_strain_energy_eV": 1.4, "atoms_within_3.6_Å_of_the_guest_xyz": "O -0.79 -0.78 -1.84; O 0.31 -1.21 1.80; O 1.81 1.28 0.20; O -0.65 1.98 0.92; O -2.97 0.49 0.53; O 2.58 -0.58 -1.55; O -1.77 2.08 -1.41; Ti 0.78 3.12 0.90; O -2.16 -1.17 2.33; Ti -1.72 0.69 -2.84; O 0.55 0.94 3.23; Ti -2.45 2.45 0.37; Ti -0.68 -2.51 -2.36; O -0.11 1.61 -3.14; Ti -0.50 -0.70 3.42; Ti 3.04 0.96 1.63; O 0.61 3.39 -1.02"}, "highest_top": {"distance_from_the_lowest_site_Å": 4.4, "film's_bonds_changed_since_then": {"broken": {"Ti–O": 3}, "made": {"Ti–O": 4}}, "neighbours_Å": "O 1.99, O 2.05, O 2.10, O 2.67", "guest's_Bader_charge_e": 1.25, "cell's_moment_μB": 0, "film's_strain_energy_eV": 2.75, "atoms_within_3.6_Å_of_the_guest_xyz": "O -1.96 0.01 0.38; O 1.66 0.08 1.20; O 1.09 0.02 -1.80; O -0.30 2.13 1.57; Ti 2.62 -0.02 -0.58; O -0.88 -2.11 -1.56; Ti -2.31 -1.30 -0.85; O 1.96 -2.03 -0.16; Ti -1.65 0.91 2.17; Ti -0.16 0.94 -2.79; O -0.48 2.39 -1.80; O -1.91 0.14 -2.43; O 0.57 -2.02 2.42; O -0.02 0.41 3.32; O 2.83 1.73 -0.72; Ti 2.29 -1.90 1.72; Ti 1.61 1.33 2.72; O -2.00 -0.95 2.71"}, "hops": [{"top_eV": 2.08, "neighbours_at_the_top_Å": "O 2.09, O 2.13, O 2.15, O 2.47", "next_site_eV": 1.8, "neighbours_there_Å": "O 2.16, O 2.19, O 2.27, O 2.33, O 2.37, O 2.46, O 2.47", "guest_moves_Å": 3.7, "film's_largest_move_Å": 0.8, "lesser_sites_passed": 1}, {"top_eV": 3.46, "neighbours_at_the_top_Å": "O 1.99, O 2.05, O 2.10, O 2.67", "next_site_eV": 1.42, "neighbours_there_Å": "O 2.25, O 2.26, O 2.31, O 2.32, O 2.35, O 2.46", "guest_moves_Å": 3.9, "film's_largest_move_Å": 0.3}, {"top_eV": 2.98, "neighbours_at_the_top_Å": "O 2.04, O 2.06, O 2.22, O 2.38, O 2.47, O 2.62, Ti 2.90", "next_site_eV": 2.87, "neighbours_there_Å": "O 2.02, O 2.06, O 2.30, O 2.37, O 2.42, O 2.46", "guest_moves_Å": 4.0, "film's_largest_move_Å": 0.7, "lesser_sites_passed": 1}], "film's_bonds_changed_at_the_end": {"broken": {"Ti–O": 3}, "made": {"Ti–O": 4}}, "lasting_change_in_the_film_eV": 0.0}}, "cell 2": {"search": "10 paths that a learned potential proposed, 256 pulls and 21 bands met 78 sites and 34 converged saddles, in 8,920 force calls, of which the last 4,791 gained little or nothing.", "barrier_eV": {"r²SCAN": 2.86, "r²SCAN+rVV10": 2.86, "PBEsol": 2.65, "HSE06": 2.81, "DD-PBE0": 2.78}, "r²SCAN": {"lowest_site": {"film's_bonds_changed": "none", "neighbours_Å": "O 2.12, O 2.21, O 2.29, O 2.30, O 2.37", "guest's_Bader_charge_e": 1.39, "cell's_moment_μB": 0, "film's_strain_energy_eV": 1.19, "atoms_within_3.6_Å_of_the_guest_xyz": "O -0.24 -0.64 -2.01; O 0.59 0.89 1.94; O -1.57 -0.77 1.47; O 1.37 -1.85 0.06; O 0.08 2.32 -0.43; O 2.17 0.45 -1.67; O -1.14 -2.74 -0.69; O 2.99 0.18 0.64; Ti 0.05 2.79 1.31; O -1.71 2.03 1.80; O -1.75 1.41 -2.33; Ti -1.44 0.40 2.89; Ti 3.02 -1.18 -0.70; Ti 1.29 -0.50 -3.04; Ti -0.27 2.54 -2.32; Ti 2.40 0.54 2.42; Ti 0.55 -3.44 0.13; Ti -2.24 -2.50 0.95; Ti -1.25 -2.17 -2.46"}, "highest_top": {"distance_from_the_lowest_site_Å": 3.5, "film's_bonds_changed_since_then": {"broken": {"Ti–O": 7}, "made": {"Ti–O": 2}}, "neighbours_Å": "O 2.17, O 2.23, O 2.27, O 2.28, O 2.33", "guest's_Bader_charge_e": 1.33, "cell's_moment_μB": 0, "film's_strain_energy_eV": 3.44, "atoms_within_3.6_Å_of_the_guest_xyz": "O 0.10 0.11 -2.16; O -1.48 1.16 1.21; O 1.87 -1.19 0.49; O 1.50 1.48 0.87; O -1.84 -1.29 -0.61; O 0.41 -2.41 -1.19; Ti -1.18 0.27 2.78; Ti -0.77 -1.68 -2.40; Ti 2.51 0.01 1.72; O 0.67 -0.59 2.96; O -1.35 -1.63 2.27; O -0.66 3.17 -0.16; Ti -1.62 -2.84 0.50; O -2.75 1.44 -1.15; Ti 0.41 1.77 -2.80; Ti 2.35 -2.05 -1.21; Ti 1.24 3.14 0.24; O 2.82 -0.37 -1.86; O 1.51 2.67 -1.61; Ti -2.51 2.43 0.27"}, "hops": [{"top_eV": 1.43, "neighbours_at_the_top_Å": "O 2.06, O 2.14, O 2.20, O 2.67, O 2.67", "next_site_eV": 0.99, "neighbours_there_Å": "O 2.19, O 2.21, O 2.23, O 2.35, O 2.44", "guest_moves_Å": 3.2, "film's_largest_move_Å": 0.9}, {"top_eV": 2.86, "neighbours_at_the_top_Å": "O 2.17, O 2.23, O 2.27, O 2.28, O 2.33", "next_site_eV": 1.99, "neighbours_there_Å": "O 2.19, O 2.23, O 2.25, O 2.33, O 2.45, O 2.53", "guest_moves_Å": 0.4, "film's_largest_move_Å": 2.3}, {"top_eV": 2.59, "neighbours_at_the_top_Å": "O 2.06, O 2.10, O 2.19, O 2.37, O 2.60, O 2.66", "next_site_eV": 0.56, "neighbours_there_Å": "O 2.08, O 2.10, O 2.24, O 2.28, O 2.62", "guest_moves_Å": 3.8, "film's_largest_move_Å": 0.9, "lesser_sites_passed": 3}, {"top_eV": 2.56, "neighbours_at_the_top_Å": "O 2.14, O 2.17, O 2.22, O 2.37", "next_site_eV": 1.33, "neighbours_there_Å": "O 2.18, O 2.23, O 2.31, O 2.36, O 2.47, O 2.53, O 2.66", "guest_moves_Å": 3.2, "film's_largest_move_Å": 2.4, "lesser_sites_passed": 1}, {"top_eV": 1.62, "neighbours_at_the_top_Å": "O 2.10, O 2.29, O 2.30, O 2.41, O 2.41", "next_site_eV": 0.37, "neighbours_there_Å": "O 2.25, O 2.29, O 2.36, O 2.37, O 2.48, O 2.50, O 2.52, O 2.68", "guest_moves_Å": 3.3, "film's_largest_move_Å": 0.3, "lesser_sites_passed": 2}, {"top_eV": 2.11, "neighbours_at_the_top_Å": "O 2.08, O 2.13, O 2.19, O 2.38, O 2.38", "next_site_eV": 0.78, "neighbours_there_Å": "O 2.26, O 2.31, O 2.32, O 2.55, O 2.56", "guest_moves_Å": 4.2, "film's_largest_move_Å": 0.3}], "film's_bonds_changed_at_the_end": "none", "lasting_change_in_the_film_eV": 0.0}}, "cell 3": {"search": "8 paths that a learned potential proposed, 709 pulls and 19 bands met 186 sites and 62 converged saddles, in 25,043 force calls, of which the last 9,159 gained little or nothing. It had gone on from a lower site that was found after it first ended.", "barrier_eV": {"r²SCAN+rVV10": 3.54, "PBEsol": 3.06, "HSE06": 3.42, "DD-PBE0": 3.41}, "r²SCAN": {"lowest_site": {"film's_bonds_changed": {"broken": {"Ti–O": 11}, "made": {"Ti–O": 12}}, "neighbours_Å": "O 2.23, O 2.33, O 2.36, O 2.42, O 2.43, O 2.43", "guest's_Bader_charge_e": 1.42, "cell's_moment_μB": 0, "film's_strain_energy_eV": 1.31, "atoms_within_3.6_Å_of_the_guest_xyz": "O 1.55 0.01 1.61; O 1.23 1.70 -1.01; O -1.49 -0.58 1.74; O 1.61 -1.67 -0.69; O -1.72 1.66 0.42; O -0.79 -1.34 -1.87; O -1.33 1.15 -2.42; O 0.27 -2.28 2.16; O 1.09 0.05 -2.99; Ti 0.99 -1.77 -2.47; Ti -2.14 1.10 2.19; Ti 0.33 1.92 -2.66; O -3.27 -0.50 -0.56; Ti -2.46 -0.25 -2.40; O -1.44 -3.21 -0.36"}, "highest_top": {"distance_from_the_lowest_site_Å": 6.9, "film's_bonds_changed_since_then": {"broken": {"Ti–O": 2}}, "neighbours_Å": "O 2.06, O 2.24, O 2.27, O 2.32, O 2.40, O 2.52", "guest's_Bader_charge_e": 1.31, "cell's_moment_μB": 0, "film's_strain_energy_eV": 2.94, "atoms_within_3.6_Å_of_the_guest_xyz": "O 0.27 1.23 -1.63; O 1.23 -0.50 1.80; O -1.63 0.19 1.57; O -1.09 -2.04 -0.17; O 1.49 -1.49 -1.14; O 0.69 2.28 0.83; Ti -0.41 -0.92 2.43; Ti 1.08 -0.14 -2.68; Ti 0.00 -2.67 -1.59; O -0.29 -1.32 -2.80; Ti 1.54 2.55 -1.04; Ti -3.01 0.96 0.47; O 2.65 0.87 -1.57; O -2.72 1.06 -1.42; O -3.41 -0.81 -0.17; O -2.18 2.76 0.24"}, "hops": [{"top_eV": 1.6, "neighbours_at_the_top_Å": "O 2.03, O 2.04, O 2.14, O 2.58", "next_site_eV": 1.37, "neighbours_there_Å": "O 2.08, O 2.25, O 2.26, O 2.30, O 2.56, O 2.69", "guest_moves_Å": 2.6, "film's_largest_move_Å": 0.3}, {"top_eV": 2.66, "top_is": "the highest point of a pull or a band, as no saddle converged", "neighbours_at_the_top_Å": "O 2.12, O 2.16, O 2.26, O 2.34, O 2.58", "next_site_eV": 1.43, "neighbours_there_Å": "O 2.23, O 2.31, O 2.34, O 2.36, O 2.37, O 2.47, O 2.50", "guest_moves_Å": 5.2, "film's_largest_move_Å": 0.9, "lesser_sites_passed": 2}, {"top_eV": 2.62, "top_is": "the highest point of a pull or a band, as no saddle converged", "neighbours_at_the_top_Å": "O 2.04, O 2.15, O 2.22, O 2.52", "next_site_eV": 1.23, "neighbours_there_Å": "O 2.28, O 2.28, O 2.30, O 2.32, O 2.36, O 2.43, O 2.55", "guest_moves_Å": 0.2, "film's_largest_move_Å": 0.7}, {"top_eV": 3.51, "neighbours_at_the_top_Å": "O 2.07, O 2.10, O 2.11, O 2.59", "next_site_eV": 3.3, "neighbours_there_Å": "O 2.15, O 2.17, O 2.19, O 2.26, O 2.32", "guest_moves_Å": 4.2, "film's_largest_move_Å": 1.1, "lesser_sites_passed": 1}, {"neighbours_at_the_top_Å": "O 2.06, O 2.24, O 2.27, O 2.32, O 2.40, O 2.52", "next_site_eV": 3.1, "neighbours_there_Å": "O 2.05, O 2.21, O 2.25, O 2.29, O 2.35, O 2.58", "guest_moves_Å": 1.5, "film's_largest_move_Å": 1.0, "lesser_sites_passed": 1}, {"top_eV": 3.3, "neighbours_at_the_top_Å": "O 2.01, O 2.19, O 2.36, O 2.45, O 2.51, Ti 2.61", "next_site_eV": 0.0, "neighbours_there_Å": "O 2.23, O 2.33, O 2.36, O 2.42, O 2.43, O 2.43", "guest_moves_Å": 5.8, "film's_largest_move_Å": 0.5, "lesser_sites_passed": 1}], "film's_bonds_changed_at_the_end": "none", "lasting_change_in_the_film_eV": 0.0}}}, "doubts": ["Some of these results are doubtful; see the notes after them."], "notes_on_the_results": {"doubts": ["In the single step over the highest top in cell 2, one of the film's atoms moves 2.3 Å, and the guest only 0.4 Å. That may be what frees the guest, or a lower chain may avoid it."]}, "run_times": ["further relaxations at one charge, in r²SCAN at the searches' cutoff, in our DFT code, 3 runs (109 atoms): 54 to 79 s each on one H100.", "a stretch of the search for hops, in r²SCAN at the searches' cutoff, in our DFT code, 9 runs (109 atoms): 310 to 909 s each on one H100.", "searches for saddles and their ends with a learned potential, and not DFT, 8 runs (109 atoms): 232 to 565 s each on one shared H100.", "saddles from proposed paths, in r²SCAN at the searches' cutoff, in our DFT code, 4 runs (109 atoms): 55 to 126 s each on one H100.", "single points in r²SCAN, with the search for lower states, in our DFT code, 11 runs (108 to 109 atoms): 96 to 813 s each on 8 vCPUs (AMD EPYC 9755).", "single points in r²SCAN, then r²SCAN+rVV10, then PBEsol, with the search for lower states, in our DFT code, 7 runs (109 atoms): 124 to 255 s each on 8 vCPUs (AMD EPYC 9755).", "single points in HSE06, then DD-PBE0, with the search for lower states, in our DFT code, 7 runs (109 atoms): 15 to 34 s each on one H100.", "relaxations of the film with the guest taken out, in r²SCAN at the searches' cutoff, in our DFT code, 4 runs (108 atoms): 150 to 410 s each on 4 vCPUs (AMD EPYC 9755).", "bands that could complete a lower chain, in r²SCAN at the searches' cutoff, in our DFT code, 2 runs (109 atoms): 40 to 44 s each on one H100."]}